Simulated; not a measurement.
{"formula": "Ba3SrNb2O9", "space_group": "P-3m1", "property": "point defect", "of": {"defect": "Ba vacancy", "site": ["Ba", "2d", "1/3", "2/3", 0.2972]}, "method": {"name": "r²SCAN supercell at one k-point, searched from several starting structures in PBEsol, corrected for its size, and set against HSE06's band edges", "program": "VASP 6.6.1, with our DFT code for the band edges and the permittivity, and pydefect 0.10.1 for the correction"}, "notes": ["Only the nearest neighbours are listed, so longer bonds may be left out.", "The remaining notes are on the crystal's structure and ground state.", "A real form can lie above another if it is made at high pressure or temperature. DFT can also misrank two forms, as r²SCAN puts rutile above anatase, and hcp Co above bcc.", "In a wide-gap oxide of Ti, V, Nb, Ta, Mo or W, the gap in r²SCAN is typically 0 to 15% below the measured edge of absorption, by our tests."], "caution": "Some of these results are doubtful; see the notes after them.", "structure": {"cell": {"a": 5.958, "c": 7.643}, "sites": [["Ba", "1a", 0, 0, 0], ["Ba", "2d", "1/3", "2/3", 0.2972], ["Sr", "1b", 0, 0, 0.5], ["Nb", "2d", "1/3", "2/3", 0.8322], ["O", "3e", 0.5, 0, 0], ["O", "6i", 0.1771, 0.8229, 0.7023]], "relaxed_in": "r²SCAN", "starting_structure": "a calculated one from the Materials Project"}, "values": {"stable_charges": null, "transition_levels": null, "formation_energy_with_fermi_level_at_valence_band_top_eV": null, "formation_energy_with_fermi_level_in_mid_gap_eV": null}, "ground_state": {"method": "r²SCAN", "program": "our DFT code", "energy_above_hull_meV_per_atom": 8, "magnetic_order": "none"}, "notes_on_the_results": {"notes": ["By its imaginary polar vibration the perfect crystal would distort at 0 K, and these numbers are for the undistorted form.", "Charges from +2 to −2 were calculated, in a supercell of 60 atoms whose images lie 9.7 Å apart. There, at one mean-value k-point, away from Γ, VASP relaxed 36 defect structures with PBEsol, and then, with r²SCAN, the best at each charge that the defect held. A relaxation stops, often at its first step in the second functional, once it is predicted to gain under 4 meV more in the first or 8 meV in the second, and that gain is counted. One that runs out of steps may have up to 50 meV left. The size correction (after Kumagai and Oba) uses a static permittivity taken as 21 to over 200 by axis. In our DFT code's perturbation theory with r²SCAN a polar vibration is imaginary, at 64i cm⁻¹, so the crystal has no static permittivity of its own, and that vibration is taken as real and very soft. Of two sites it is on the one that is lowest at a charge of −2, by 1.02 eV in PBEsol. Its other charges were started only there, and on another site its levels may differ.", "The band edges are HSE06's, by our DFT code, 4.4 eV apart. Aligned by the mean electrostatic potential, HSE06's valence-band top lies 0.72 eV below r²SCAN's, and its conduction-band bottom 0.32 eV above r²SCAN's, whose gap is 3.40 eV with the supercell's settings. Unless it is said below, a deep level stays put while those edges move, so its depth changes by that edge's shift.", "The defect's levels aren't settled, since at a charge of +2 the whole cell rearranged. Started from the same rearrangement, the perfect supercell falls by 0.36 eV in PBEsol, so at the search's rough settings the crystal itself isn't stable.", "The study goes on without counting those runs of the defect, so none of the numbers below is settled. Started from the distortion around one of the defect's states, the perfect supercell falls by 0.34 eV in PBEsol, and each state's energy may hold a gain of that kind. As the Fermi level rises through the gap, the defect's charge goes from +2 to 0, then −2. (+2/0) lies 1.09 eV above the valence-band top and 3.35 eV below the conduction-band bottom. It takes more than one electron at once, but there the charge +1 lies 0.08 eV higher, so near that a negative U isn't shown. (0/−2) lies 1.11 eV above the valence-band top and 3.33 eV below the conduction-band bottom. It takes more than one electron at once, but there the charge −1 lies 0.05 eV higher with its hole self-trapped (and its self-interaction taken out), so near that a negative U isn't shown.", "At a charge of −2, its 9 nearest O (at first 2.85 to 2.98 Å away) move by up to 0.4 Å outwards. At a charge of 0, one O atom nearby moves 1.2 Å towards the site, and then has 1 O at 1.53 Å, while one other O atom moves 1.0 Å. At a charge of +2, one O atom nearby moves 1.3 Å towards the site, and then has 1 O at 1.51 Å, while 3 other O atoms move 1.0 to 1.2 Å, and 4 atoms have between them formed 2 O–O bonds of 1.52 Å.", "Formation energy, not settled: 0.13 eV with the Fermi level in mid-gap (0.16 eV at the valence-band top and −4.32 eV at the conduction-band bottom), under the conditions of growth that favour the defect most, with a chemical potential, counted from the element at 0 K, of −4.98 eV for Ba, in equilibrium with O₂ gas at 1000 K and 1 bar, solid Ba₅Nb₄O₁₅ from the Materials Project and solid Sr₅Nb₄O₁₅ from the Materials Project. Under the conditions that favour it least, it costs 4.27 eV more. Where the energy is below zero, the defect would form until it had moved the Fermi level.", "At a charge of +2 the defect can capture an electron from the conduction-band bottom, which frees 3.27 eV. Its luminescence isn't settled, since with the atoms held the charge of +1 didn't stay on the defect, so these numbers are only for information. The atoms then rearrange, by 15.1 amu^½ Å in mass-weighted distance, and give 3.30 eV to phonons, which is more than that, so it gives off no light. Of that relaxation, 0.28 eV is the correction for the cell's size, mostly for the ions' polarisation beyond it. The motion and its forces are only those within the cell. An atom moves by 1.5 Å or more, so that distance is too long if a like site lies nearer. By the forces that set off that motion, the phonons' mean energy is 10 meV, and so the Huang–Rhys factor is 316. The two states' parabolas cross 0.00 eV up, which is the classical barrier to capture without light. Any error in HSE06's gap passes into these energies. This capture is at the level (+2/+1), 1.17 eV above the valence-band top and 3.27 eV below the conduction-band bottom. That isn't among the levels above, since the state at a charge of +1 misses being stable by 0.08 eV where it comes nearest. In that state, with one unpaired electron and 89% of the atoms' spin on two O, one O atom nearby moves 1.3 Å towards the site, and then has 1 O at 1.35 Å, while 2 other O atoms move 0.9 to 1.0 Å towards the site.", "At a charge of +2, +1 and 0 at least one starting structure didn't settle, or rearranged the whole cell, and is left out. At a charge of 0 or above, the vacancy's holes can bond the anions around it in many ways. So further starting structures brought those anions together, or moved one towards the empty site. The most promising new structures, if any, were also relaxed in r²SCAN, and count where it finds them clearly lower. A still lower one isn't ruled out.", "These further numbers aren't settled. Another state at a charge of +2 isn't counted, since the whole cell rearranged. If it is counted, then by r²SCAN's own states, at +2, +1, 0, −1 and −2, without the trapped one, (+2/−2) lies 1.17 eV above the valence-band top. A rearranged cell's energy may include the 0.36 eV that the perfect supercell gains too.", "The remaining notes are on the crystal's structure and ground state.", "The crystal lies 8 meV per atom above another structure of this formula, a measured one (COD 2020161) in space group P6_3/m."], "on_the_method": {"known_error": "This sort of defect wasn't checked systematically, but donors' levels deeper than 0.1 eV were 0.4 eV from measured ones on average, and anion vacancies' 0.6 eV; formation energies were 0.5 eV off for Schottky and Frenkel pairs, nearly all in halides, and a like calculation of neutral oxygen vacancies was 0.8 eV off."}}, "run_times": {"this_property": ["Our DFT code, r²SCAN single point (15 atoms, 36 k-points): 6 s on 4 vCPUs (AMD EPYC).", "Our DFT code, HSE06 single point with band energies (15 atoms, 36 k-points, bands at 1 k-point): 30 s on 16 vCPUs (AMD EPYC).", "Our DFT code, r²SCAN single point with band energies (15 atoms, 100 k-points, bands at 4 k-points): 13 s on 4 vCPUs (AMD EPYC).", "Our DFT code, r²SCAN DFPT Γ-point phonons, permittivity and Born charges with their ground state (15 atoms, 36 k-points, further k-points of its own for the field's response): 26 s on 16 vCPUs (AMD EPYC).", "pydefect, finite-size charge corrections, 46 runs: 2 to 11 s each on 4 vCPUs, summing to 2.8 min.", "Its runs, timed or not, include those on the perfect crystal, and any on an element, but not those behind its hull of competing phases."]}}